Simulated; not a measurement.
{"formula": "BaRhAuP", "space_group": "P4/nmm", "property": "Mössbauer parameters", "of": {"nucleus": "197Au"}, "method": {"name": "r²SCAN", "program": "dft", "known_error": "Those of linear gold(I) were 11 to 38% too small, and those of square-planar gold(III) up to 1.9 mm/s off, most of all where the measured one is near zero."}, "notes": ["Spin–orbit coupling is left out, which can move the gradients at and beside Au. In our tests it moved some heavy elements' by next to nothing, and Bi's in Bi₂Se₃ by over half.", "The line was fitted to shifts from −1.47 to +2.45 mm/s, so one outside that range may be further off."], "structure": {"origin_choice": 2, "cell": {"a": 3.942, "c": 11.638}, "sites": [["Ba", "2c", 0.25, 0.25, 0.2613], ["Rh", "2a", 0.75, 0.25, 0], ["Au", "2b", 0.75, 0.25, 0.5], ["P", "2c", 0.25, 0.25, 0.8884]], "relaxed_in": "r²SCAN", "starting_structure": "a calculated one from the Alexandria database"}, "values": {"sites": {"Au": {"isomer_shift_mm_per_s": null, "quadrupole_splitting_mm_per_s": 4.49, "Vzz_1e21_V_per_m2": 42.3, "asymmetry": 0, "Vzz_axis": "along c"}}}, "ground_state": {"method": "r²SCAN", "program": "dft", "energy_above_hull_meV_per_atom": 70, "magnetic_order": "none"}, "notes_on_the_results": {"notes": ["The parameters are for atoms at rest. Velocities are for the γ ray of 77.3 keV. The splitting has the sign of eQVzz, for the ground level's tabulated quadrupole moment Q of +547 mb (Stone, IAEA, INDC(NDS)-0833, 2021).", "At Au the isomer shift comes out as +4.09 mm/s.", "By Löwdin's projections in the DFT code, Au's d orbitals hold 9.71 electrons, and dxy + dx²−y² − (dxz + dyz)/2 − dz² is 0.00, with z along the axis of Vzz. These counts move charge from anions to cations, so they compare only between sites with like neighbours, and to about 0.03 electron. A positive imbalance makes Vzz more positive, but uneven p orbitals, which aren't counted, often outweigh it.", "The isomer shift is against a source in Pt, from the density at the nucleus by a straight line that is fitted to the measured shifts of 12 sites. It misses those by nearly a fifth of their range, so the shift isn't given as a value."]}, "run_times": {"this_property": ["r²SCAN single point with electric field gradients (8 atoms, 2,250 k-points): 92 s on 4 vCPUs (Intel Xeon).", "r²SCAN single point with electric field gradients on a coarser k-mesh as a check (8 atoms, 1,014 k-points): 41 s on 4 vCPUs (Intel Xeon).", "r²SCAN single point (8 atoms, 486 k-points): 17 s on 4 vCPUs (AMD EPYC).", "Together these used 10 vCPU-minutes."]}}